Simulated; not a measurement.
{"material": "amorphous SiO₂/largely crystalline HfO₂ with an oxide layer of Pb", "family": "dipole layers between amorphous silica and largely crystalline hafnia", "design": {"dopant": "Pb", "codopant": null, "share": 50}, "added_cations_1e14_per_cm2": {"Pb": 7.26}, "method": "Learned potentials made this structure. NEP89 quenched the two films, and PET-MAD relaxed them, and then, with every mass set to 25 u, melted the middle of the stack at 5000 K, held it at 3200 K for 4.5 ps, cooled it to 1400 K in 9 ps and then to 100 K, and relaxed it. r²SCAN at 500 eV (PAW, Γ point, dipole correction) then relaxed it for up to 12 steps, towards 0.12 eV/Å. Atoms tagged 0 stayed where the potentials put them, and those tagged 2 moved as one body. The undoped stacks' and crystalline oxides' values were calculated beforehand in the DFT code, with the same PAW files. A threshold shift is the vacuum step of a blank, which is the same stack with a layer of HfO₂, less this stack's.", "check_against_measurements": "This method missed its check: for six elements, differences between mean shifts were 0.32 V off, where 0.25 was allowed and predicting no change gives 0.44. That supports a large change's direction, and not its size. The other quantities are unchecked. No measured shift was compared for Pb.", "limits": "There is no silicon channel, gate metal or fixed charge, and the layer was put at the interface by hand. The potentials have no explicit long-range electrostatics. PET-MAD's energies favour large dipoles more than r²SCAN's do, so it probably exaggerates differences between layers. The slab's free faces can set its gap. The melt's height is fixed by an assumed volume for each oxide, which the added thickness mostly repeats.", "note": "This is one small glass. Its step scatters from glass to glass by 0.6 to 1.2 V, depending on the layer, so only the mean of many is a prediction. A state's shares are as the DFT code divides it among the atoms, and another division would give other shares.", "zero_of_the_shifts": "The blank only adds HfO₂ to HfO₂, which should shift nothing, yet its vacuum step lies 0.26 ± 0.05 V from that of the stack with no layer, for an unknown cause. So the zero of these shifts is unsure by about that much, and those from the blank were mostly more negative than the measured ones.", "threshold_shift_of_all_cells_V": {"mean": -0.876, "standard_error": 0.071, "cells": 128, "mean_from_the_stack_with_no_layer": -0.611}, "r2SCAN": {"vacuum_step_hafnia_less_silica_eV": 0.019, "slab_gap_eV": 3.192, "highest_filled_state_shares": {"Si": 0.0, "O": 0.89, "Hf": 0.04, "Pb": 0.06}, "lowest_empty_state_shares": {"Si": 0.02, "O": 0.37, "Hf": 0.01, "Pb": 0.6}, "threshold_shift_V": -1.545, "largest_force_left_eV_per_angstrom": 0.049, "dopants": {"Pb": {"effective_coordination_number": 3.43, "oxygen_bond_angstrom": 2.371, "share_of_its_oxygens_on_Si": 0.48, "share_of_its_oxygens_on_Hf": 0.61}}, "Si_O_Si_bridges": 42, "oxygens_on_one_Si": 12, "O_O_bonds": 0}, "structure_from_the_learned_potentials": {"cell_angstrom": [10.5, 10.5, 30.0], "elements": "Si Si O O Si O Si O Si Si O O O O O O Si O O Si O O Si O O O O O Si O O O O Si O O Si Si O O Si O Si Si O O Si Si O O O O O O Si O O O O O O O Si O O Si O Si Si O O Si O O O Hf Hf O Hf Hf O Hf Hf O O O O O O Hf O O O O O O O O O Hf Hf O O O Hf Hf O O O Hf O O O O Hf O Hf O O Hf Hf O Hf Hf Hf Hf O O O O O Hf O Hf O O O O O Hf O O O Hf O Pb O Pb Pb O Pb Pb O O O O Pb Pb Pb O", "tags": "1010111100011110001000011011000000011001111000111010100111000110000100011122122211121221221112212221211211121222212111221211212111222211212111221111111111111111", "positions_angstrom": [[0.852, 6.342, 17.324], [3.743, 7.962, 6.43], [0.763, 9.651, 12.675], [6.683, 7.696, 8.324], [0.864, 2.666, 12.467], [1.273, 7.787, 9.787], [7.567, 8.379, 14.325], [2.715, 5.61, 9.503], [7.82, 4.75, 7.482], [2.595, 2.684, 7.759], [5.491, 1.182, 6.596], [3.048, 0.52, 13.072], [8.112, 5.888, 12.525], [2.814, 0.828, 17.524], [6.977, 9.64, 15.137], [7.615, 5.301, 9.001], [2.109, 6.927, 8.739], [10.08, 1.79, 8.595], [6.29, 6.74, 10.772], [6.416, 6.373, 9.209], [4.412, 10.348, 8.558], [3.906, 3.559, 8.078], [4.159, 0.345, 7.022], [8.233, 7.336, 15.371], [8.739, 9.024, 13.345], [9.396, 4.462, 7.319], [7.111, 3.246, 11.576], [4.003, 1.221, 10.681], [6.806, 7.455, 6.713], [1.114, 6.364, 7.607], [6.284, 1.548, 9.092], [2.072, 2.208, 9.195], [2.573, 7.153, 5.577], [4.028, 4.717, 9.199], [5.128, 5.672, 8.546], [0.25, 1.961, 11.101], [10.485, 8.766, 9.63], [6.64, 1.864, 7.527], [7.368, 5.939, 6.457], [4.942, 2.506, 12.715], [1.545, 0.155, 13.672], [2.448, 2.884, 12.15], [10.089, 8.52, 12.557], [9.496, 8.738, 6.785], [3.752, 9.564, 6.129], [1.523, 3.654, 7.086], [3.6, 1.739, 12.146], [0.72, 1.387, 9.651], [4.664, 4.079, 10.56], [0.493, 5.216, 5.39], [6.426, 7.664, 13.361], [6.892, 3.44, 7.25], [1.836, 7.399, 16.536], [9.544, 8.254, 8.346], [1.056, 6.641, 6.015], [9.622, 8.569, 10.975], [1.596, 10.078, 15.145], [0.673, 10.258, 9.59], [3.296, 7.754, 7.994], [2.926, 1.389, 6.868], [8.011, 1.134, 7.129], [0.111, 5.564, 16.07], [5.61, 3.781, 11.862], [10.473, 7.84, 5.832], [5.292, 7.533, 6.097], [9.605, 1.288, 7.101], [10.063, 10.273, 6.72], [5.215, 0.528, 9.822], [0.107, 3.94, 6.382], [7.954, 8.522, 6.242], [10.096, 2.412, 5.993], [6.604, 6.405, 12.347], [0.899, 2.172, 20.865], [5.143, 7.004, 18.962], [1.886, 3.974, 22.794], [8.606, 0.473, 24.175], [9.618, 2.501, 18.594], [4.604, 7.479, 22.6], [3.359, 0.475, 24.185], [6.02, 2.224, 23.075], [4.53, 3.812, 18.022], [4.965, 0.589, 20.38], [1.923, 0.746, 19.386], [9.856, 3.977, 22.589], [9.722, 4.265, 19.537], [9.855, 0.476, 22.593], [4.655, 2.228, 24.551], [3.572, 2.095, 19.952], [4.605, 0.479, 22.597], [0.772, 5.725, 23.075], [8.536, 8.991, 20.173], [5.912, 2.316, 21.047], [1.185, 2.756, 18.375], [9.854, 7.476, 22.59], [1.885, 7.477, 22.795], [0.729, 1.578, 13.665], [9.903, 2.228, 24.549], [7.463, 9.226, 24.599], [7.462, 5.721, 24.604], [2.461, 9.376, 16.808], [6.02, 9.225, 23.077], [5.94, 0.648, 18.646], [8.289, 6.413, 20.28], [2.212, 2.225, 24.61], [10.037, 7.477, 20.371], [9.362, 0.228, 20.632], [6.101, 5.376, 21.008], [2.213, 9.226, 24.61], [0.45, 9.272, 20.982], [3.357, 7.475, 24.187], [7.134, 0.475, 22.784], [4.605, 3.982, 22.6], [1.885, 0.475, 22.797], [3.293, 10.037, 20.255], [0.772, 2.225, 23.079], [1.69, 5.359, 18.276], [7.955, 4.326, 20.63], [8.385, 2.577, 17.092], [9.904, 9.221, 24.55], [8.608, 7.472, 24.176], [4.805, 3.854, 20.168], [7.461, 2.223, 24.598], [6.413, 3.038, 17.252], [5.942, 10.186, 16.872], [0.771, 9.224, 23.078], [6.798, 7.815, 19.73], [7.135, 3.975, 22.785], [6.508, 4.729, 16.246], [7.15, 8.684, 17.909], [1.572, 9.341, 18.503], [7.131, 7.473, 22.791], [3.357, 3.975, 24.186], [9.904, 5.722, 24.546], [8.608, 3.972, 24.174], [6.838, 3.85, 19.12], [10.238, 0.573, 18.89], [4.654, 5.726, 24.561], [5.892, 9.185, 20.897], [2.212, 5.726, 24.606], [1.372, 4.161, 19.999], [0.702, 5.917, 20.948], [5.672, 1.551, 16.15], [4.656, 9.228, 24.556], [6.018, 5.723, 23.082], [5.59, 5.165, 12.738], [4.692, 6.052, 17.012], [10.248, 7.161, 18.288], [2.808, 2.86, 16.753], [8.464, 5.067, 15.064], [0.135, 4.033, 12.854], [9.081, 4.542, 11.103], [3.321, 7.589, 20.411], [4.396, 9.035, 16.69], [0.118, 7.112, 13.057], [3.164, 4.892, 20.416], [8.543, 2.055, 20.304], [7.131, 0.867, 12.461], [9.219, 8.846, 17.017], [1.414, 5.806, 14.148], [6.094, 10.249, 10.919]]}, "structure_after_r2SCAN": {"cell_angstrom": [10.5, 10.5, 30.0], "elements": "Si Si O O Si O Si O Si Si O O O O O O Si O O Si O O Si O O O O O Si O O O O Si O O Si Si O O Si O Si Si O O Si Si O O O O O O Si O O O O O O O Si O O Si O Si Si O O Si O O O Hf Hf O Hf Hf O Hf Hf O O O O O O Hf O O O O O O O O O Hf Hf O O O Hf Hf O O O Hf O O O O Hf O Hf O O Hf Hf O Hf Hf Hf Hf O O O O O Hf O Hf O O O O O Hf O O O Hf O Pb O Pb Pb O Pb Pb O O O O Pb Pb Pb O", "tags": "1010111100011110001000011011000000011001111000111010100111000110000100011122122211121221221112212221211211121222212111221211212111222211212111221111111111111111", "positions_angstrom": [[0.984, 6.097, 17.038], [3.743, 7.962, 6.43], [0.825, 9.626, 12.527], [6.683, 7.696, 8.324], [0.845, 2.588, 12.456], [1.288, 7.79, 9.78], [7.702, 8.232, 14.236], [2.714, 5.608, 9.498], [7.82, 4.75, 7.482], [2.595, 2.684, 7.759], [5.491, 1.182, 6.596], [3.072, 0.488, 13.033], [8.179, 5.823, 12.321], [3.035, 0.531, 17.283], [7.106, 9.517, 14.999], [7.615, 5.301, 9.001], [2.109, 6.927, 8.739], [10.08, 1.79, 8.595], [6.238, 6.746, 10.75], [6.416, 6.373, 9.209], [4.412, 10.348, 8.558], [3.906, 3.559, 8.078], [4.159, 0.345, 7.022], [8.361, 7.168, 15.245], [8.841, 8.95, 13.288], [9.396, 4.462, 7.319], [7.102, 3.142, 11.568], [4.007, 1.246, 10.655], [6.806, 7.455, 6.713], [1.114, 6.364, 7.607], [6.284, 1.548, 9.092], [2.072, 2.208, 9.195], [2.573, 7.153, 5.577], [4.028, 4.717, 9.199], [5.128, 5.672, 8.546], [0.258, 1.855, 11.095], [10.501, 8.763, 9.608], [6.64, 1.864, 7.527], [7.368, 5.939, 6.457], [4.914, 2.5, 12.717], [1.567, 0.079, 13.597], [2.421, 2.853, 12.13], [10.172, 8.467, 12.477], [9.496, 8.738, 6.785], [3.752, 9.564, 6.129], [1.523, 3.654, 7.086], [3.59, 1.73, 12.126], [0.732, 1.357, 9.632], [4.668, 4.069, 10.553], [0.493, 5.216, 5.39], [6.52, 7.58, 13.295], [6.892, 3.44, 7.25], [1.911, 7.153, 16.162], [9.544, 8.254, 8.346], [1.056, 6.641, 6.015], [9.626, 8.549, 10.926], [1.602, 9.908, 15.021], [0.703, 10.238, 9.507], [3.296, 7.754, 7.994], [2.926, 1.389, 6.868], [8.011, 1.134, 7.129], [0.254, 5.266, 15.823], [5.626, 3.73, 11.844], [10.473, 7.84, 5.832], [5.292, 7.533, 6.097], [9.605, 1.288, 7.101], [10.063, 10.273, 6.72], [5.225, 0.523, 9.834], [0.107, 3.94, 6.382], [7.954, 8.522, 6.242], [10.096, 2.412, 5.993], [6.667, 6.336, 12.273], [1.132, 1.932, 20.555], [5.382, 6.721, 18.672], [2.141, 3.761, 22.481], [8.861, 0.26, 23.863], [9.868, 2.251, 18.253], [4.859, 7.266, 22.288], [3.614, 0.262, 23.872], [6.275, 2.012, 22.762], [4.723, 3.526, 17.75], [5.216, 0.384, 20.106], [2.173, 0.481, 19.156], [10.112, 3.765, 22.277], [9.953, 4.016, 19.198], [10.111, 0.263, 22.281], [4.91, 2.016, 24.239], [3.785, 1.857, 19.713], [4.86, 0.266, 22.285], [1.028, 5.512, 22.763], [8.787, 8.756, 19.819], [6.178, 2.109, 20.742], [1.428, 2.528, 18.064], [10.109, 7.264, 22.278], [2.14, 7.264, 22.483], [0.745, 1.498, 13.652], [10.158, 2.015, 24.237], [7.718, 9.013, 24.287], [7.718, 5.508, 24.292], [2.598, 9.1, 16.564], [6.275, 9.012, 22.765], [6.149, 0.6, 18.329], [8.554, 6.171, 19.983], [2.468, 2.013, 24.298], [10.283, 7.256, 20.075], [9.603, -0.003, 20.331], [6.356, 5.172, 20.695], [2.469, 9.013, 24.297], [0.698, 9.082, 20.675], [3.613, 7.263, 23.874], [7.39, 0.262, 22.471], [4.86, 3.77, 22.287], [2.14, 0.263, 22.484], [3.577, 9.785, 19.949], [1.027, 2.012, 22.766], [1.889, 5.17, 17.979], [8.2, 4.074, 20.314], [8.58, 2.269, 16.79], [10.159, 9.009, 24.237], [8.864, 7.259, 23.864], [5.044, 3.634, 19.879], [7.717, 2.01, 24.286], [6.604, 2.703, 17.004], [6.014, 9.957, 16.666], [1.026, 9.012, 22.766], [7.015, 7.539, 19.489], [7.39, 3.763, 22.472], [6.687, 4.42, 16.017], [7.251, 8.515, 17.695], [1.814, 8.994, 18.288], [7.387, 7.26, 22.479], [3.613, 3.762, 23.874], [10.159, 5.51, 24.234], [8.863, 3.76, 23.862], [7.054, 3.624, 18.821], [10.495, 0.328, 18.587], [4.91, 5.513, 24.249], [6.166, 8.993, 20.58], [2.467, 5.513, 24.294], [1.601, 3.938, 19.68], [0.943, 5.691, 20.631], [5.782, 1.303, 15.812], [4.912, 9.015, 24.243], [6.273, 5.51, 22.77], [5.66, 5.113, 12.712], [4.904, 5.754, 16.726], [10.403, 6.928, 17.987], [3.056, 2.565, 16.454], [8.609, 4.882, 14.849], [0.08, 3.939, 12.784], [9.076, 4.338, 11.0], [3.517, 7.321, 20.074], [4.526, 8.732, 16.433], [0.226, 7.07, 12.96], [3.397, 4.678, 20.08], [8.793, 1.818, 19.964], [7.009, 0.757, 12.66], [9.365, 8.724, 16.875], [1.584, 5.76, 13.988], [6.07, 10.239, 10.946]]}, "run_times": ["melt and quench of 2 cells with the learned potential PET-MAD, 64 runs (160 atoms): 1,930 to 5,071 s each on 4 vCPUs (AMD EPYC, Intel Xeon).", "r²SCAN relaxation, 128 runs (160 atoms): 90 to 915 s each on 16 vCPUs (AMD EPYC, Intel Xeon).", "HSE06 single point, 4 runs (160 atoms): 415 to 471 s each on 16 vCPUs (AMD EPYC)."]}